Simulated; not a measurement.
{"material": "Sn(100) on Sr-ended SrZrO₃(010) (orthorhombic perovskite structure)", "family": "metal films on oxides and halides", "design": {"metal": "Sn(100)", "substrate": "SrZrO3(010):Sr"}, "interface": "Sn(100) on Sr-ended SrZrO₃(010) (orthorhombic perovskite structure)", "metal_structure": "β-tin", "model": "A clean film on a clean face, at 0 K. It is strained to a common cell with at least six of its atoms to a layer, and never to a smaller one or a multiple of that, even where the two lattices match, so it usually meets the face at many different sites. The work of adhesion is the work to part them, or twice the metal's surface energy if that is less. The contact angle follows from it by the Young–Dupré equation.", "method": "r²SCAN+rVV10 with PAW at 450 eV, in the DFT code. The learned potential PET-MAD searched for the face's reconstruction and the film's placing, and DFT relaxed the lowest that it found, with the ceramic's lower half held and the film's outer layers rigid. There is no dipole correction. Each material's crystal and surface energy, and an insulator's band edges, were calculated once beforehand, and aren't among this design's timed runs.", "check_against_measurements": {"summary": "The work of adhesion was compared with published wetting, mostly read at second hand (Harding 1970, Ogino 1973, Li 1992, Gladkikh 2015, and others). Nearly all is of liquid drops, whose works were divided by 0.78, the median ratio of the liquids' measured tensions to the calculated surface energies. On 46 pairs, changes were 0.73 J/m² off, against 0.84 for predicting none, but changes of substrate alone were no better than predicting none, and Fe, Co and Ni on silica came out about 1 J/m² too low. So the least change is supported only for a change of metal. A single contact angle, fitted to all pairs, does better, at 0.60. Pairs that reacted in the laboratory were left out, though some are allowed here, such as Ti on MgO. The angle was not scored, and the height and the barrier are unchecked. Three pairs that were found later, on Y₂O₃ and BaTiO₃, were missed by 0.4 to 0.6 J/m², and leave those figures nearly as they are. Only 16 of the listed crystals were compared, so the rest are unchecked, as are films of Sb, Bi and compounds.", "properties": {"work of adhesion": {"bar": "missed, with an error in a change of 0.73 J/m² where at most 0.45 was allowed, and 73% of signs right where 80% were needed", "least_change_taken_as_resolved": "0.8 J/m²"}}, "failed": {"a work of adhesion's change between two substrates": "an error in a change of 0.68 J/m², against a bar of 0.45 and 0.60 for predicting no change"}}, "warnings": ["This face's ending names its highest atoms, or an ionic crystal's highest cation, which needn't make up its whole outer plane."], "caution": "Some of these results are doubtful; see the notes after them.", "work_of_adhesion_J_per_m2": 0.64, "work_to_part_J_per_m2": 0.64, "work_to_part_before_sides_relax_J_per_m2": 0.94, "work_to_part_by_PET_MAD_J_per_m2": 0.5, "given_back_as_sides_relax_J_per_m2": {"film": 0.2, "ceramic": 0.09}, "contact_angle_degrees": 85, "metal_surface_energy_J_per_m2": 0.59, "ceramic_surface_energy_mean_of_both_faces_J_per_m2": 1.45, "first_layer_above_highest_ceramic_atom_angstrom": 2.72, "first_layer_to_nearest_ceramic_atom": {"Sn–Sr": {"least_angstrom": 3.31, "mean_angstrom": 3.48, "film_atoms": 14, "film_atoms_near_the_least": 10, "near_means_within_angstrom": 0.35}, "Sn–O": {"least_angstrom": 2.25, "mean_angstrom": 3.15, "film_atoms": 14, "film_atoms_near_the_least": 6, "near_means_within_angstrom": 0.35}, "Sn–Zr": {"least_angstrom": 4.31, "mean_angstrom": 5.04, "film_atoms": 14, "film_atoms_near_the_least": 6, "near_means_within_angstrom": 0.35}}, "in_the_top_angstrom_of_a_cell_of_the_bare_face": "2 O and 2 Sr", "area_angstrom2": 134.6, "film_principal_strains": [0.0461, -0.0073], "angle_as_laid_between_film_shortest_in_plane_bond_and_face_shortest_repeat_degrees": 15.8, "k_mesh": [4, 1, 1], "electron_barrier_with_HSE06_edges_eV": 1.58, "ceramic_HSE06_gap_on_its_mesh_eV": 5.34, "barrier_range_over_the_middle_atoms_eV": 0.87, "barrier_definition": "The bulk's HSE06 conduction edge, lined up on the electrostatic potential at the slab's middle atoms, less the slab's r²SCAN+rVV10 Fermi level. The range is the span of those atoms' line-ups. That span is between single sites of a thin, relaxed slab, and isn't the mean's error. In 173 test designs the innermost atoms alone moved the mean by at most about 0.25 eV.", "bulk_HSE06_and_r2SCAN_edges_seconds_on_16_CPUs": 61, "crystals": ["SrZrO₃ is indexed in Pnma, with a = 5.824 Å, b = 8.187 Å, c = 5.776 Å, as DFT relaxed it. It started from the Crystallography Open Database's entry 1528398, which PET-MAD relaxed first."], "structure_relaxed_by_PET_MAD": {"cell_angstrom": [[0.0, 5.824, 0.0], [-23.104, 0.0, 0.0], [0.0, 0.0, 28.935]], "elements": ["Sr", "Sr", "Sr", "Sr", "Sr", "Sr", "Sr", "Sr", "O", "O", "O", "O", "O", "O", "O", "O", "O", "O", "O", "O", "O", "O", "O", "O", "Zr", "Zr", "Zr", "Zr", "Zr", "Zr", "Zr", "Zr", "O", "O", "O", "O", "O", "O", "O", "O", "Sr", "Sr", "Sr", "Sr", "Sr", "Sr", "Sr", "Sr", "O", "O", "O", "O", "O", "O", "O", "O", "O", "O", "O", "O", "O", "O", "O", "O", "Zr", "Zr", "Zr", "Zr", "Zr", "Zr", "Zr", "Zr", "O", "O", "O", "O", "O", "O", "O", "O", "Sn", "Sn", "Sn", "Sn", "Sn", "Sn", "Sn", "Sn", "Sn", "Sn", "Sn", "Sn", "Sn", "Sn", "Sn", "Sn", "Sn", "Sn", "Sn", "Sn", "Sn", "Sn", "Sn", "Sn", "Sn", "Sn", "Sn", "Sn", "Sn", "Sn", "Sn", "Sn", "Sn", "Sn", "Sn", "Sn", "Sn", "Sn", "Sn", "Sn", "Sn", "Sn", "Sn", "Sn", "Sn", "Sn", "Sn", "Sn", "Sn", "Sn", "Sn", "Sn", "Sn", "Sn", "Sn", "Sn"], "positions_angstrom": [[-14.507, 5.523, 11.86], [-8.67, 5.654, 11.742], [-2.808, 5.692, 11.697], [-20.073, 5.678, 11.756], [-17.268, 2.612, 11.859], [-11.696, 2.769, 11.756], [-5.855, 2.777, 11.7], [0.005, 2.74, 11.735], [-14.086, 3.086, 11.794], [-8.312, 3.031, 11.897], [-2.522, 3.029, 11.906], [-19.814, 3.028, 11.908], [-11.959, 0.116, 11.908], [-6.149, 0.119, 11.905], [-0.354, 0.125, 11.897], [-17.684, 0.175, 11.792], [-15.591, 1.15, 10.108], [-9.882, 1.23, 10.119], [-4.135, 1.274, 10.125], [-21.442, 1.255, 10.144], [-16.177, 4.063, 10.11], [-10.33, 4.166, 10.146], [-4.531, 4.186, 10.124], [-21.885, 4.144, 10.119], [-14.467, 2.879, 9.848], [-8.72, 2.904, 9.846], [-2.888, 2.92, 9.835], [-20.17, 2.916, 9.835], [-17.302, 5.79, 9.846], [-11.599, 5.828, 9.835], [-5.78, 5.833, 9.832], [-23.051, 5.816, 9.843], [-13.221, 4.607, 9.532], [-7.43, 4.587, 9.583], [-1.661, 4.596, 9.574], [-19.045, 4.625, 9.544], [-12.721, 1.716, 9.546], [-7.0, 1.689, 9.573], [-1.236, 1.672, 9.585], [-18.55, 1.694, 9.531], [-14.401, 0.181, 7.75], [-8.625, 0.181, 7.75], [-2.849, 0.181, 7.75], [-20.177, 0.181, 7.75], [-11.591, 3.093, 7.75], [-5.815, 3.093, 7.75], [-0.039, 3.093, 7.75], [-17.367, 3.093, 7.75], [-14.875, 2.802, 7.75], [-9.099, 2.802, 7.75], [-3.323, 2.802, 7.75], [-20.651, 2.802, 7.75], [-16.894, 5.714, 7.75], [-11.118, 5.714, 7.75], [-5.341, 5.714, 7.75], [-22.67, 5.714, 7.75], [-12.896, 1.547, 6.087], [-7.12, 1.547, 6.087], [-1.344, 1.547, 6.087], [-18.672, 1.547, 6.087], [-13.097, 4.459, 6.086], [-7.321, 4.459, 6.086], [-1.545, 4.459, 6.086], [-18.873, 4.459, 6.086], [-17.266, 0.031, 5.811], [-11.49, 0.031, 5.811], [-5.714, 0.031, 5.811], [-23.042, 0.031, 5.811], [-14.502, 2.943, 5.811], [-8.726, 2.943, 5.811], [-2.95, 2.943, 5.811], [-20.278, 2.943, 5.811], [-16.033, 4.221, 5.501], [-10.257, 4.221, 5.501], [-4.481, 4.221, 5.501], [-21.809, 4.221, 5.501], [-15.736, 1.309, 5.5], [-9.96, 1.309, 5.5], [-4.184, 1.309, 5.5], [-21.512, 1.309, 5.5], [-2.834, 8.76, 14.152], [-5.902, 8.764, 15.023], [-8.769, 8.758, 14.194], [-12.706, 8.824, 15.012], [-15.716, 8.894, 14.989], [-19.817, 8.802, 14.194], [-22.666, 8.768, 15.056], [-2.786, 5.854, 15.017], [-5.819, 5.847, 14.144], [-9.139, 5.858, 15.065], [-11.977, 5.891, 14.188], [-16.093, 5.982, 14.988], [-19.104, 5.908, 15.022], [-23.012, 5.845, 14.186], [-0.623, 5.903, 17.584], [-4.124, 5.896, 17.658], [-7.189, 5.902, 17.584], [-10.728, 5.912, 17.657], [-13.819, 5.929, 17.508], [-17.265, 5.932, 17.685], [-20.621, 5.913, 17.57], [-1.488, 8.814, 17.585], [-4.558, 8.809, 17.661], [-8.06, 8.815, 17.58], [-11.177, 8.824, 17.563], [-14.528, 8.842, 17.683], [-17.978, 8.842, 17.509], [-21.074, 8.825, 17.657], [-2.286, 8.824, 20.501], [-5.586, 8.824, 20.501], [-8.887, 8.824, 20.501], [-12.187, 8.824, 20.501], [-15.488, 8.824, 20.501], [-18.789, 8.824, 20.501], [-22.089, 8.824, 20.501], [-3.111, 5.911, 20.501], [-6.411, 5.911, 20.501], [-9.712, 5.911, 20.501], [-13.013, 5.911, 20.501], [-16.313, 5.911, 20.501], [-19.614, 5.911, 20.501], [-22.914, 5.911, 20.501], [-0.635, 5.911, 23.435], [-3.936, 5.911, 23.435], [-7.236, 5.911, 23.435], [-10.537, 5.911, 23.435], [-13.838, 5.911, 23.435], [-17.138, 5.911, 23.435], [-20.439, 5.911, 23.435], [-1.46, 8.824, 23.435], [-4.761, 8.824, 23.435], [-8.062, 8.824, 23.435], [-11.362, 8.824, 23.435], [-14.663, 8.824, 23.435], [-17.964, 8.824, 23.435], [-21.264, 8.824, 23.435]]}, "structure_relaxed_by_DFT": {"cell_angstrom": [[0.0, 5.824, 0.0], [-23.104, 0.0, 0.0], [0.0, 0.0, 28.935]], "elements": ["Sr", "Sr", "Sr", "Sr", "Sr", "Sr", "Sr", "Sr", "O", "O", "O", "O", "O", "O", "O", "O", "O", "O", "O", "O", "O", "O", "O", "O", "Zr", "Zr", "Zr", "Zr", "Zr", "Zr", "Zr", "Zr", "O", "O", "O", "O", "O", "O", "O", "O", "Sr", "Sr", "Sr", "Sr", "Sr", "Sr", "Sr", "Sr", "O", "O", "O", "O", "O", "O", "O", "O", "O", "O", "O", "O", "O", "O", "O", "O", "Zr", "Zr", "Zr", "Zr", "Zr", "Zr", "Zr", "Zr", "O", "O", "O", "O", "O", "O", "O", "O", "Sn", "Sn", "Sn", "Sn", "Sn", "Sn", "Sn", "Sn", "Sn", "Sn", "Sn", "Sn", "Sn", "Sn", "Sn", "Sn", "Sn", "Sn", "Sn", "Sn", "Sn", "Sn", "Sn", "Sn", "Sn", "Sn", "Sn", "Sn", "Sn", "Sn", "Sn", "Sn", "Sn", "Sn", "Sn", "Sn", "Sn", "Sn", "Sn", "Sn", "Sn", "Sn", "Sn", "Sn", "Sn", "Sn", "Sn", "Sn", "Sn", "Sn", "Sn", "Sn", "Sn", "Sn", "Sn", "Sn"], "positions_angstrom": [[-14.493, 5.533, 11.811], [-8.654, 5.631, 11.729], [-2.811, 5.676, 11.692], [-20.086, 5.662, 11.71], [-17.277, 2.621, 11.811], [-11.682, 2.748, 11.713], [-5.859, 2.766, 11.691], [-0.013, 2.722, 11.728], [-14.096, 3.071, 11.785], [-8.297, 3.049, 11.863], [-2.523, 3.024, 11.91], [-19.799, 3.021, 11.904], [-11.972, 0.109, 11.904], [-6.143, 0.111, 11.91], [-0.368, 0.133, 11.867], [-17.672, 0.159, 11.785], [-15.596, 1.148, 10.083], [-9.892, 1.228, 10.13], [-4.133, 1.266, 10.123], [-21.441, 1.253, 10.129], [-16.174, 4.06, 10.083], [-10.331, 4.164, 10.128], [-4.532, 4.179, 10.123], [-21.878, 4.142, 10.129], [-14.464, 2.874, 9.842], [-8.709, 2.898, 9.852], [-2.888, 2.913, 9.831], [-20.177, 2.908, 9.83], [-17.304, 5.786, 9.842], [-11.593, 5.82, 9.83], [-5.778, 5.826, 9.83], [-23.062, 5.811, 9.851], [-13.218, 4.6, 9.534], [-7.425, 4.586, 9.569], [-1.662, 4.59, 9.565], [-19.039, 4.614, 9.537], [-12.73, 1.702, 9.536], [-7.003, 1.678, 9.564], [-1.241, 1.674, 9.57], [-18.553, 1.686, 9.535], [-14.401, 0.181, 7.75], [-8.625, 0.181, 7.75], [-2.849, 0.181, 7.75], [-20.177, 0.181, 7.75], [-11.591, 3.093, 7.75], [-5.815, 3.093, 7.75], [-0.039, 3.093, 7.75], [-17.367, 3.093, 7.75], [-14.875, 2.802, 7.75], [-9.099, 2.802, 7.75], [-3.323, 2.802, 7.75], [-20.651, 2.802, 7.75], [-16.894, 5.714, 7.75], [-11.118, 5.714, 7.75], [-5.341, 5.714, 7.75], [-22.67, 5.714, 7.75], [-12.896, 1.547, 6.087], [-7.12, 1.547, 6.087], [-1.344, 1.547, 6.087], [-18.672, 1.547, 6.087], [-13.097, 4.459, 6.086], [-7.321, 4.459, 6.086], [-1.545, 4.459, 6.086], [-18.873, 4.459, 6.086], [-17.266, 0.031, 5.811], [-11.49, 0.031, 5.811], [-5.714, 0.031, 5.811], [-23.042, 0.031, 5.811], [-14.502, 2.943, 5.811], [-8.726, 2.943, 5.811], [-2.95, 2.943, 5.811], [-20.278, 2.943, 5.811], [-16.033, 4.221, 5.501], [-10.257, 4.221, 5.501], [-4.481, 4.221, 5.501], [-21.809, 4.221, 5.501], [-15.736, 1.309, 5.5], [-9.96, 1.309, 5.5], [-4.184, 1.309, 5.5], [-21.512, 1.309, 5.5], [-2.837, 8.759, 14.142], [-5.904, 8.763, 14.997], [-8.87, 8.759, 14.248], [-12.616, 8.789, 14.891], [-15.621, 8.842, 14.884], [-19.791, 8.786, 14.173], [-22.642, 8.765, 15.05], [-2.775, 5.85, 15.0], [-5.835, 5.847, 14.142], [-9.146, 5.853, 15.051], [-11.994, 5.874, 14.175], [-16.173, 5.929, 14.873], [-19.177, 5.877, 14.893], [-22.907, 5.846, 14.238], [-0.588, 5.899, 17.359], [-4.286, 5.897, 17.518], [-7.344, 5.899, 17.483], [-10.857, 5.904, 17.563], [-13.977, 5.909, 17.348], [-17.273, 5.909, 17.597], [-20.626, 5.905, 17.454], [-1.353, 8.812, 17.478], [-4.409, 8.809, 17.52], [-8.109, 8.81, 17.357], [-11.171, 8.817, 17.454], [-14.512, 8.822, 17.603], [-17.816, 8.821, 17.35], [-20.937, 8.817, 17.562], [-2.283, 8.818, 20.349], [-5.583, 8.818, 20.349], [-8.884, 8.818, 20.349], [-12.185, 8.818, 20.349], [-15.485, 8.818, 20.349], [-18.786, 8.818, 20.349], [-22.086, 8.818, 20.349], [-3.108, 5.905, 20.349], [-6.409, 5.905, 20.349], [-9.709, 5.905, 20.349], [-13.01, 5.905, 20.349], [-16.31, 5.905, 20.349], [-19.611, 5.905, 20.349], [-22.912, 5.905, 20.349], [-0.632, 5.905, 23.283], [-3.933, 5.905, 23.283], [-7.234, 5.905, 23.283], [-10.534, 5.905, 23.283], [-13.835, 5.905, 23.283], [-17.136, 5.905, 23.283], [-20.436, 5.905, 23.283], [-1.458, 8.818, 23.283], [-4.758, 8.818, 23.283], [-8.059, 8.818, 23.283], [-11.36, 8.818, 23.283], [-14.66, 8.818, 23.283], [-17.961, 8.818, 23.283], [-21.261, 8.818, 23.283]]}, "notes_on_the_results": {"warnings": ["The first layer's atoms have moved sideways against one another by 0.5 Å in rms, so that layer has turned or rearranged under the rest of the film, and the results are for that structure. In PET-MAD this placing takes 0.50 J/m² to part, against a median of 0.47 for all 16."]}, "run_times": ["search of a film's placings with PET-MAD (136 atoms): 169 s on 16 vCPUs (AMD EPYC).", "r²SCAN+rVV10 relaxation of a slab, 5 runs (56 to 136 atoms): 65 to 521 s each on 16 vCPUs (AMD EPYC, Intel Xeon).", "r²SCAN+rVV10 levels of a slab (136 atoms): 78 s on 16 vCPUs (AMD EPYC)."]}